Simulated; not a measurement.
{"formula": "TaNbC", "space_group": "C2/m", "property": "electric field gradients and quadrupole couplings", "method": {"name": "r²SCAN", "program": "dft", "known_error": "In our tests on 74 crystals, 83 quadrupole couplings of various elements lay typically 10% from the measured ones, and within 25% four times in five, though small ones can be far off."}, "notes": ["The gradients are for atoms at rest. Vzz is the tensor's principal value of largest size. A coupling is the size of eQVzz/h, for the isotope's tabulated quadrupole moment Q (Stone, IAEA, INDC(NDS)-0833, 2021).", "Spin–orbit coupling is left out, which can move the gradients at and beside Ta. In our tests it moved some heavy elements' by next to nothing, and Bi's in Bi₂Se₃ by over half."], "caution": "Some of these results are doubtful; see the notes after them.", "values": {"sites": {"Ta": {"Vzz_1e21_V_per_m2": -7.99, "asymmetry": 0.1, "isotope": "181Ta", "quadrupole_coupling_size_MHz": 612, "highest_NQR_line_MHz": 131}, "Nb": {"Vzz_1e21_V_per_m2": -3.1, "asymmetry": 0.16, "Vzz_axis": "at 55° to its shortest bond (to C)", "isotope": "93Nb", "quadrupole_coupling_size_MHz": 24.0, "highest_NQR_line_MHz": 3.99}, "C": {"Vzz_1e21_V_per_m2": 0.0}}}, "structure": {"cell": {"a": 11.3, "b": 3.121, "c": 5.409, "beta": 118.59}, "sites": [["Ta", "4i", 0.1239, 0, 0.4574], ["Nb", "4i", 0.3758, 0, 0.0427], ["C", "4i", 0.2507, 0, 0.2532]], "relaxed_in": "r²SCAN", "starting_structure": "a calculated one from the Alexandria database"}, "ground_state": {"method": "r²SCAN", "program": "dft", "energy_above_hull_meV_per_atom": 4, "magnetic_order": "none"}, "notes_on_the_results": {"notes": ["By Löwdin's projections, Nb's d orbitals hold 4.10 electrons, and dxy + dx²−y² − (dxz + dyz)/2 − dz² is −0.07, with z along the axis of Vzz. These counts move charge from anions to cations, so they compare only between sites with like neighbours, and to about 0.03 electron. A positive imbalance makes Vzz more positive, but uneven p orbitals, which aren't counted, often outweigh it.", "At C, Vzz is under 0.005 in size, and is counted as zero.", "At Ta, a coarser mesh of k-points may change the gradient by up to a quarter, or by 0.04 × 10²¹ V/m² where it is small."]}, "run_times": {"this_property": ["r²SCAN single point with electric field gradients, 2 runs (6 atoms): 10 s (2,304 k-points) and 17 s (5,445 k-points) on 16 vCPUs (AMD EPYC).", "r²SCAN single point (6 atoms, 1,125 k-points): 23 s on 4 vCPUs (AMD EPYC).", "Together these used 8.7 vCPU-minutes."]}}